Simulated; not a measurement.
{"formula": "AgAlO2", "space_group": "P6_3/mmc", "property": "point defect", "of": {"defect": "Mg on Al's site"}, "method": {"name": "HSE06 supercell at one k-point, with the atoms held where r²SCAN left them after a search in PBEsol, and corrected for its size", "program": "VASP 6.6.1, with our DFT code for the band gap and the permittivities, and pydefect 0.10.1 for the correction", "known_error": "Only two deep acceptors' levels were checked, which were 0.06 and 0.13 eV deeper than measured."}, "notes": ["Charges from +1 to −1 were calculated, in a supercell of 96 atoms whose images lie 10.0 Å apart. There, at one mean-value k-point, away from Γ, VASP relaxed six defect structures with PBEsol, and then, with r²SCAN, the best at each charge that the defect held. A relaxation stops, often at its first step in the second functional, once it is predicted to gain under 4 meV more in the first or 8 meV in the second, and that gain is counted. One that runs out of steps may have up to 50 meV left. The size correction (after Kumagai and Oba) uses a static permittivity of 8.1 to 11.0 by axis.", "Only the nearest neighbours are listed, so longer bonds may be left out.", "The remaining notes are on the crystal's structure and ground state.", "r²SCAN puts Cu's and Ag's filled d levels too high, so such a compound's gap is typically 0.8 to 1.5 eV too narrow, and can close."], "caution": "Some of these results are doubtful; see the notes after them.", "values": {"host_band_gap_eV": 2.84, "stable_charges": [0, -1], "further_charges_may_be_stable": true, "transition_levels": [{"charges": "0/-1", "above_valence_band_eV": null, "below_conduction_band_eV": null}]}, "structure": {"cell": {"a": 2.88, "c": 12.26}, "sites": [["Ag", "2c", "1/3", "2/3", 0.25], ["Al", "2a", 0, 0, 0], ["O", "4f", "1/3", "2/3", 0.0779]], "relaxed_in": "r²SCAN", "starting_structure": "a measured one from the Crystallography Open Database"}, "ground_state": {"method": "r²SCAN", "program": "our DFT code", "energy_above_hull_meV_per_atom": 0, "magnetic_order": "none"}, "notes_on_the_results": {"notes": ["VASP then ran HSE06 on two of the defect's structures and on the perfect cell, with the atoms held. Those are the states that were stable in r²SCAN or might become so, and the hybrid hasn't tested any other charge. The valence-band top is the perfect cell's highest level, moved by r²SCAN's step from its k-point to the true top, and the gap of 2.8 eV is HSE06's by our DFT code.", "As the Fermi level rises through the gap, the defect's charge goes from 0 to −1. (0/−1) isn't settled: at a charge of 0, the search for a trapped hole found only one that has at most a quarter of its orbital on any one atom, and whose depth this method can't give. Such a carrier can still be a small polaron that one atom shares with its neighbours. By r²SCAN or r²SCAN+rVV10, with the self-interaction taken out, most that we examined had over two thirds of their orbital on seven atoms. It isn't known whether the defect can turn positive.", "Counting from the valence-band top, the study from r²SCAN's energies, in the same gap, has (0/−1) not settled.", "At a charge of −1, it has 6 O at 2.03 Å, where Al had 6 O at 1.92 Å.", "In HSE06 some of the charge is in a band at a charge of 0, so that state is left out.", "These further numbers aren't settled. A state at a charge of 0 isn't counted, since some of the charge is in a band. If it is counted, then by HSE06's own states, at 0 and −1, (0/−1) lies 0.34 eV above the valence-band top. The energy of a hole in a wide orbital depends on the cell. At its one k-point, the perfect crystal's highest filled level lies 0.03 eV below the valence-band top, and the hole gains up to 0.12 eV by exchange with itself.", "HSE06 often makes so wide a gap too narrow, by a few tenths of an eV or, in the widest, by over 2 eV, so levels may lie further from one edge or both than is given, and one just inside the true gap may be missed."]}, "run_times": {"this_property": ["Our DFT code, r²SCAN single point (8 atoms, 128 k-points): 5 s on 4 vCPUs (AMD EPYC).", "Our DFT code, HSE06 single point with band energies (8 atoms, 128 k-points, bands at 2 k-points): 14 s on 16 vCPUs (AMD EPYC).", "Our DFT code, r²SCAN single point with band energies (8 atoms, 300 k-points, bands at 4 k-points): 5 s on 4 vCPUs (AMD EPYC).", "Our DFT code, r²SCAN DFPT Γ-point phonons, permittivity and Born charges with their ground state (8 atoms, 300 k-points, further k-points of its own for the field's response): 13 s on 16 vCPUs (AMD EPYC).", "pydefect, finite-size charge corrections, 9 runs: 2 to 3 s each on 4 vCPUs, summing to 22 s.", "Its runs, timed or not, include those on the perfect crystal, and the semilocal search for the defect's structures."]}}